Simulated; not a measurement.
{"formula": "Cs2Sb", "space_group": "Pnma", "property": "relaxed structure and ground state", "method": {"name": "B3LYP", "program": "dft", "in_general": "The crystal is relaxed with density functional theory in a plane-wave PAW code, using B3LYP, a hybrid functional that was fitted to molecules, with a fifth of exact exchange, with spin. DFT starts from a learned potential's guess (PET-MAD or PET-OMat) where that lies near the starting structure, and from the starting structure too where the guess goes far. A few collinear magnetic orders are tried wherever a moment survives, and the relaxation keeps the starting symmetry unless such an order lowers it. All this is at 0 K, for perfectly ordered crystals, without zero-point energy, spin–orbit coupling, a Hubbard U or long-range dispersion forces. Here r²SCAN relaxes each crystal first and searches its magnetic orders. B3LYP then relaxes it again on a coarser k-mesh, and its energy is corrected to the usual mesh by the change that r²SCAN shows between the two. In HSE06, where we tested it, that leaves an error of about 2 meV per atom in an insulator, and up to 20 in a metal. Where both functionals give a crystal no moments and a gap of over 0.15 eV, and r²SCAN shows that the coarser mesh displaces its structure, that is corrected in the same way."}, "structure": {"cell": {"a": 16.993, "b": 6.687, "c": 11.412}, "sites": [["Cs", "4c", 0.044, 0.25, 0.1263], ["Cs", "4c", 0.2204, 0.25, 0.8325], ["Cs", "4c", 0.2789, 0.25, 0.1694], ["Cs", "4c", 0.4552, 0.25, 0.8748], ["Sb", "4c", 0.1628, 0.25, 0.4853], ["Sb", "4c", 0.3374, 0.25, 0.517]], "relaxed_in": "B3LYP", "starting_structure": "a measured one from the Crystallography Open Database", "before_relaxation": {"space_group": "Pnma", "cell": {"a": 15.985, "b": 6.319, "c": 10.995}, "sites": [["Cs", "4c", 0.0065, 0.25, 0.1743], ["Cs", "4c", 0.2044, 0.25, 0.9059], ["Cs", "4c", 0.2561, 0.25, 0.2398], ["Cs", "4c", 0.4393, 0.25, 0.9136], ["Sb", "4c", 0.1618, 0.25, 0.5629], ["Sb", "4c", 0.3436, 0.25, 0.5916]]}}, "values": {"volume_Å3_per_atom": 54.03, "density_g_per_cm3": 3.97, "band_gap_eV": 0.91, "magnetic_order": "none"}, "measured": ["Measured at an unlisted temperature: a = 15.985 Å, b = 6.319 Å and c = 10.995 Å (Hirschle and Röhr, Zeitschrift für anorganische und allgemeine Chemie 626, 1992, 2000; COD 1526333). The relaxed volume is 16.8% larger. In the measured cell, the relaxed fractional coordinates put the farthest atom 0.86 Å from its measured place. One Cs atom's 8 nearest Cs in the measured crystal lie at a mean of 4.37 Å, and in the relaxed one the same atoms lie at a mean of 4.94 Å. One Cs atom's 4 nearest Sb in the measured crystal lie at a mean of 3.81 Å, and in the relaxed one the same atoms lie at a mean of 4.15 Å. Either the calculation or the measurement may be at fault, since published coordinates are often much less sure than the cell."], "notes_on_the_results": {"notes": ["Relaxed Cs₂Sb: space group Pnma, which is within 0.1 Å of space group Cmce, 24 atoms in the primitive cell, 54.03 Å³ per atom, 3.97 g/cm³", "Neighbours: Cs1 has 4 Sb (1 at 3.87, 2 at 4.10 and 1 at 4.57 Å) and 6 Cs at 4.02 to 4.66 Å. Cs2 has 5 Cs at 3.83 to 4.50 Å and 6 Sb at 4.07 to 4.26 Å. Cs3 has 5 Cs at 3.83 to 4.50 Å and 6 Sb at 4.07 to 4.26 Å. Cs4 has 4 Sb (1 at 3.87, 2 at 4.10 and 1 at 4.55 Å) and 6 Cs at 4.02 to 4.65 Å. Sb1 has 1 Sb at 2.99 Å and 10 Cs at 3.87 to 4.57 Å. Sb2 has 1 Sb at 2.99 Å and 10 Cs at 3.87 to 4.55 Å.", "DFT ends in this structure both from the starting structure and from a learned potential's guess. Those two relaxations were in r²SCAN, from whose result B3LYP went on.", "Elemental Sb couldn't be calculated in B3LYP, so there is no formation energy.", "Magnetism: no moments.", "r²SCAN had relaxed the crystal to 49.53 Å³ per atom.", "Band gap (B3LYP): 0.91 eV. Whether it is direct is left open, since the calculated cell is nearly 2 copies of a smaller one, whose bands it folds together. On this structure r²SCAN's gap is 0.28 eV."]}, "run_times": {"this_calculation": ["r²SCAN single point, 4 runs (24 atoms): from 17 s (8 k-points) to 45 s (8 k-points, spin-polarised) on 4 vCPUs (AMD EPYC), summing to 2.1 min.", "r²SCAN single point, 3 runs (24 atoms, 48 k-points): 17 to 21 s each on 16 vCPUs (AMD EPYC), summing to 56 s.", "r²SCAN relaxation, 3 runs (24 atoms): from 18 s (36 k-points, 2 steps) to 59 s (12 k-points, 5 steps) on 16 vCPUs, summing to 2.1 min.", "B3LYP relaxation, 2 runs (24 atoms): 4.4 min (8 k-points, 12 steps) and 5.2 min (2×2×2 k-mesh, 15 steps) on 32 vCPUs (AMD EPYC).", "r²SCAN single point with band energies, 2 runs (24 atoms, 24 k-points): 15 s (bands at 4 k-points) and 36 s (bands at 42 k-points) on 16 vCPUs (AMD EPYC).", "B3LYP single point (24 atoms, 4 k-points): 14 s on 32 vCPUs (AMD EPYC).", "B3LYP single point with band energies, 2 runs (24 atoms, 4 k-points): 23 s (bands at 1 k-point) and 45 s (bands at 5 k-points) on 32 vCPUs (AMD EPYC).", "Together these used 7.0 vCPU-hours."]}}